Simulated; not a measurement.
{"formula": "Y11Cu4Al9", "space_group": "Cmmm", "property": "orbital make-up of the electronic states", "method": {"name": "r²SCAN, with Löwdin's projections of the states", "program": "our DFT code", "known_error": "In our tests on 61 crystals, our DFT code and VASP agreed within 0.05 eV on a centre and 1 point on a share nine times in ten, but another choice of orbitals often changes a share by 10 to 60% of itself, and typically moves a centre by 0.1 eV, or by 0.3 for an early metal's d and 0.7 for a metal's p."}, "notes": ["Our DFT code projects the states on free atoms' orbitals, made orthogonal by Löwdin's method, and our own script averages over energy, so counts and shares are approximate.", "A shell's centre is the mean energy of the middle 80% of its filled states, over all its element's atoms, and its marks are the means around their 10% and 90% points. Its count includes its share of the bonds, so a formally empty shell has one too.", "Energies are from the Fermi level, and states are counted down to −12 eV, or −17 for Y 4d and Al 3p. A shell may have gaps between its marks, so its centre is a mean and needn't be a level. Weight in a distant band can pull a mark far out, and the centre too.", "Densities of states are of both spins, and are converged to about 5%, except beside narrow peaks and in dips. Those at the Fermi level are averaged over about 0.1 eV, so beside a steep edge they take in its tail.", "The rest of the states lies in shells that aren't named, such as most elements' outer s, or in no orbital, as between the atoms. Most metals' empty p shells aren't projected on, so their neighbours' counts and shares take in part of that weight.", "The d shell of Y is wide enough to take in part of the neighbours' states, so its weight in the filled states and at the Fermi level can be too high."], "structure": {"cell": {"a": 14, "b": 21.038, "c": 3.591}, "sites": [["Y", "2a", 0, 0, 0], ["Y", "4g", 0.3071, 0, 0], ["Y", "4i", 0, 0.1633, 0], ["Y", "4i", 0, 0.3718, 0], ["Y", "8p", 0.2379, 0.1736, 0], ["Cu", "8q", 0.1534, 0.3984, 0.5], ["Al", "2c", 0.5, 0, 0.5], ["Al", "8q", 0.1014, 0.2672, 0.5], ["Al", "8q", 0.1492, 0.069, 0.5]], "relaxed_in": "r²SCAN", "starting_structure": "a calculated one from the Alexandria database"}, "values": {"filled_shells": {"Y 4d": {"electrons_per_atom": 2.2, "centre_eV": -2.01, "lower_mark_eV": -4.9, "upper_mark_eV": -0.3}, "Cu 3d": {"electrons_per_atom": 9.6, "centre_eV": -3.59, "lower_mark_eV": -3.9, "upper_mark_eV": -3.1}, "Al 3p": {"electrons_per_atom": 2.3, "centre_eV": -2.12, "lower_mark_eV": -4.9, "upper_mark_eV": -0.6}}, "states_at_the_fermi_level_per_eV_per_atom": 0.62, "mean_states_per_eV_per_atom_in_ranges_from_the_fermi_level": {"−1.5 to 0 eV": 0.6, "−0.3 to 0 eV": 0.61, "0 to 0.3 eV": 0.5, "0 to 1.5 eV": 0.62}, "shares_at_the_fermi_level_percent": {"Y 4d": 64, "Al 3p": 20, "Cu 3d": 3, "the rest": 13}, "states_at_the_fermi_level_per_eV_per_atom_of_its_element": {"Y 4d": 0.87, "Cu 3d": 0.11, "Al 3p": 0.33}}, "ground_state": {"method": "r²SCAN", "program": "our DFT code", "energy_above_hull_meV_per_atom": 28, "magnetic_order": "none"}, "notes_on_the_results": {"notes": ["Within 1.5 eV of the Fermi level the density of states, per eV and atom and averaged over about 0.1 eV, is highest (0.98) at the upper end of that range. Within 1.5 eV of the Fermi level it is lowest (0.47) at +0.15 eV."]}, "run_times": {"this_property": ["Our DFT code, r²SCAN single point with density of states (24 atoms, 90 k-points, 648-point k-mesh for the density of states): 89 s on 16 vCPUs (AMD EPYC)."]}}